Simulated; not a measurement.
{"formula": "Mg6Zn7", "space_group": "R-3m", "property": "Bader charges", "method": {"name": "r²SCAN, with Bader's analysis of the density", "program": "our DFT code", "known_error": "In our tests on over 100 crystals, our DFT code's and VASP's mean charges of an element differed by 0.01 e in the median, and by about 0.3 e at most, in perchlorates, where our DFT code's match a calculation with all the electrons."}, "notes": ["A Bader charge is not an oxidation state: in a salt it's usually smaller, and in an alloy it also counts how the atoms share the space.", "Our own script averages the atoms' charges, and gives any maximum of the density on a bond between two like atoms of a non-metal or metalloid to those atoms.", "Electrons between the atoms, as in an electride, count as an atom's unless the density has a maximum there."], "caution": "Some of these results are doubtful; see the notes after them.", "structure": {"cell": {"a": 5.149, "c": 29.175}, "sites": [["Mg", "6c", 0, 0, 0.1665], ["Mg", "6c", 0, 0, 0.3493], ["Mg", "6c", 0, 0, 0.4514], ["Zn", "3a", 0, 0, 0], ["Zn", "18h", 0.1653, 0.8347, 0.7408]], "relaxed_in": "r²SCAN", "starting_structure": "a calculated one from the Alexandria database"}, "values": {"mean_charges_e": {"Mg": null, "Zn": -0.98}, "mean_basin_volumes_Å3": {"Mg": 8.2, "Zn": 23.0}, "electrons_outside_the_atoms_per_formula_unit": null}, "ground_state": {"method": "r²SCAN", "program": "our DFT code", "energy_above_hull_meV_per_atom": 17, "magnetic_order": "none"}, "notes_on_the_results": {"notes": ["The density has maxima away from the nuclei, whose 1.40 electrons per formula unit belong to no atom.", "Some are so faint that a small change of the density could remove them. Mg has +1.37 e with them and about +1.14 without, so its charge is not settled.", "The basins leave out 6% of the cell, where the density is under 0.001 electrons per bohr³ or belongs to no atom."]}, "run_times": {"this_property": ["Our DFT code, r²SCAN single point with Bader charges (13 atoms, 400 k-points): 38 s on 4 vCPUs (AMD EPYC)."]}}